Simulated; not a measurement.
{"formula": "KLiTeI6", "space_group": "P312", "property": "band gap", "method": {"name": "HSE06, without phonons or spin–orbit coupling, but for the values that name the coupling", "program": "dft", "known_error": "In our tests on 150 semiconductors to which it gave 1 to 4 eV, HSE06 missed the measured gap by 0.3 eV on average, and was up to about 1 eV too narrow in ionic ones."}, "notes": ["HSE06's band edges were sought on its k-mesh, at points where the ground state's bands lie at or near their edges, and where its own levels pointed to a narrower gap. So a place that symmetry doesn't fix is usually taken from those bands, and is only rough.", "The change that spin–orbit coupling makes to the gap is from HSE06 made self-consistent with it.", "In our tests on 16 gaps under 4 eV, HSE06 with the coupling was 0.2 eV narrower than measured on average, and it can be 1 eV narrower in an ionic crystal.", "Coordinates of k are in the reciprocal axes of the conventional cell."], "values": {"band_gap_eV": 2.48, "gap_type": "indirect, but nearly direct", "valence_top_at": "near k = (0.18, 0.18, 0.35)", "conduction_bottom_at": "near k = (0.33, 0.33, 0.2)", "least_direct_gap_eV": 2.5, "least_direct_gap_at": "near k = (0.23, 0.23, 0.26)", "band_gap_with_spin_orbit_eV": 2.01, "least_direct_gap_with_spin_orbit_eV": 2.03}, "structure": {"cell": {"a": 7.582, "c": 7.431}, "sites": [["K", "1a", 0, 0, 0], ["Li", "1d", "1/3", "2/3", 0.5], ["Te", "1f", "2/3", "1/3", 0.5], ["I", "6l", 0.0018, 0.3693, 0.7301]], "relaxed_in": "r²SCAN+rVV10", "starting_structure": "a calculated one from the Alexandria database"}, "ground_state": {"method": "r²SCAN+rVV10", "program": "dft", "energy_above_hull_meV_per_atom": 55, "band_gap_eV": 2.05, "band_gap_with_spin_orbit_eV": 1.64, "magnetic_order": "none"}, "notes_on_the_results": {"notes": ["At their nearest, the two edges' k-points lie 0.27 Å⁻¹ apart."]}, "run_times": {"this_property": ["HSE06 single point with band energies, 2 runs (9 atoms): 38 s (12 k-points, bands at 5 k-points) and 39 s (3×3×3 k-mesh, bands at 7 k-points) on 16 vCPUs (Intel Xeon).", "HSE06+SOC single point with band energies (9 atoms, 12 k-points, bands at 5 k-points): 14 min on 16 vCPUs (Intel Xeon).", "Together these used 4.0 vCPU-hours."]}}